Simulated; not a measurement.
{"formula": "Zr3N4", "space_group": "I-43d", "property": "relaxed structure and formation energy", "method": {"name": "r²SCAN", "program": "dft", "known_error": "On compounds other than oxides and halides in our tests, it missed measured formation enthalpies by 0.06 eV per atom and volumes by 1.6% on average. Its competing phases and elements may have used one too. Put on one zero, their energies agreed within 0.13 meV per atom in nine of ten, but about one magnetic run in fifty ended in another state."}, "notes": ["A learned potential took the relaxation's first steps, and DFT finished it. No distortion of lower symmetry was looked for, except any that an order of spins or orbitals brings, so the crystal may be unstable against one.", "The hull is built from a list of measured and predicted phases of these elements, in the same method. Most of those were relaxed by a learned potential and then loosely by DFT, which in a few left the potential's cell as it was.", "In our tests the cohesive energies of 22 transition metals missed by 0.4 eV per atom on average, and a compound carries its elements' errors in proportion.", "The measured crystal that matches it was made under high pressure, and may be only metastable at normal pressure.", "The formation energy is relative to ω-Zr (lower in r²SCAN than its usual form) and N₂ molecules.", "A real form can lie above another if it is made at high pressure or temperature. DFT can also misrank two forms, as r²SCAN puts rutile above anatase, and hcp Co above bcc."], "values": {"formation_energy_eV_per_atom": -1.746, "energy_above_hull_meV_per_atom": 61, "cohesive_energy_eV_per_atom": 6.92, "band_gap_eV": 1.01, "gap_is_direct": true, "least_direct_gap_eV": 1.01, "density_g_per_cm3": 7.04, "volume_Å3_per_atom": 11.11, "magnetic_order": "none", "dimensions_of_bonding": 3, "is_polar": false, "nearest_neighbours_Å": {"Zr–N": 2.22}, "neighbours": {"Zr": "8 N (4 at 2.22 and 4 at 2.49 Å) and 12 Zr (8 at 3.17 and 4 at 3.79 Å)", "N": "6 Zr (3 at 2.22 and 3 at 2.49 Å)"}, "lowest_mixture_of_other_formulas": [{"formula": "Zr4N5", "space_group": "C2/m", "share_of_atoms": 0.964, "formation_energy_eV_per_atom": -1.844, "structure_is_from": "OQMD"}, {"formula": "N2", "space_group": "Pa-3", "share_of_atoms": 0.036, "formation_energy_eV_per_atom": -0.016, "structure_is_from": "the Materials Project"}], "energy_above_that_mixture_meV_per_atom": 33}, "measured": ["Measured at an unlisted temperature: a = 6.740 Å (Zerr et al., Nature Materials, 2003; COD 1533301). That crystal was made under high pressure. The relaxed volume is 1.6% larger. In the measured cell, the relaxed fractional coordinates put every atom within 0.02 Å of its measured place.", "The measured bulk modulus is 217 ± 20 GPa, corrected for porosity, by picosecond laser ultrasonics, on a porous, oxygen-bearing polycrystal (quoted by Zerr, Science and Technology of Advanced Materials, 2026).", "Measured: band gap 1.6 eV (cubic (c-Zr3N4)).", "Measured: band gap 1.6 eV (cubic Th3P4 type, direct; spectroscopy combined with theory, soft X-ray spectroscopy).", "Measured: density 7.15 g/cm³ (cubic (c-Zr3N4)).", "Measured: volume 10.94 Å³/atom (diffraction)."], "structure": {"cell": {"a": 6.776}, "sites": [["Zr", "12a", 0.375, 0, 0.25], ["N", "16c", 0.0647, 0.0647, 0.0647]], "relaxed_in": "r²SCAN", "before_relaxation": {"source": "a measured one from the Crystallography Open Database", "space_group": "I-43d", "cell": {"a": 6.74}, "sites": [["Zr", "12a", 0.375, 0, 0.25], ["N", "16c", 0.063, 0.063, 0.063]]}}, "notes_on_the_results": {"notes": ["Through its 8 N, Zr shares faces with 8 Zr, edges with 4 Zr, and corners with 8 Zr.", "The crystal lies 61 meV per atom above another structure of this formula, one from the Materials Project in space group Pnma. That structure has a formation energy of −1.806 eV per atom and 12.4 Å³ per atom, and is listed with 28 atoms in its primitive cell. On its own mesh of k-points, that structure's gap is 1.4 eV in r²SCAN. The Materials Project or the COD lists a sample in that space group.", "The relaxed crystal is itself among the listed phases, one from the Materials Project, and the Materials Project or the COD lists a sample in its space group.", "No moments survive from a start with parallel spins.", "The band gap is direct, at Γ.", "At its size, the gap in r²SCAN is typically 20 to 40% too narrow, by our tests, and can be under half the real one."]}, "run_times": {"relaxation_and_ground_state": ["r²SCAN single point, 2 runs (14 atoms): 5 s (4×4×4 k-mesh, spin-polarised) and 5 s (7×7×7 k-mesh) on 4 vCPUs (AMD EPYC).", "r²SCAN relaxation (14 atoms, 4×4×4 k-mesh, 5 steps): 4 s on 4 vCPUs (AMD EPYC).", "r²SCAN single point with band energies, 2 runs (14 atoms, 4×4×4 k-mesh): 4 s (bands at 2 k-points) and 5 s (bands at 32 k-points) on 4 vCPUs (AMD EPYC).", "Together these used 92 vCPU-seconds."]}}